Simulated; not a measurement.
{"formula": "WFeIr2", "space_group": "I4/mmm", "property": "magnetic ground state among collinear orders", "method": {"name": "r²SCAN", "program": "dft", "known_error": "On metals of V to Ni other than oxides and halides in our tests, it told rightly whether a magnet has a net moment or is an antiferromagnet in 82 of 96, made strong magnets' net moments 14% too large on average, and gave moments to 13 of 22 that have no magnetic order. Its competing phases and elements may have used any of our builds. Put on one zero, their energies agreed within 0.13 meV per atom in nine of ten, but about one magnetic run in fifty ended in another state."}, "notes": ["The moments are spins alone, and a site's is that within a sphere whose radius is about 0.4 of its atom's shortest bond.", "The values with spin–orbit coupling rest on a further run, with no atom moved and the spins started along c. All the others leave it out.", "Moments that are too large can reverse the polarisation's sign, as they do in iron.", "r²SCAN puts the magnetic metals Cr, Fe and Co too low in energy beside many of their compounds, so one that has been made can seem unstable, most of all where that element is among its competing phases.", "In our tests r²SCAN made most magnetic metals' net moments too large, a few by over half. A weak moment can be several times too large, and even a large one may not be real."], "caution": "Some of these results are doubtful; see the notes after them.", "values": {"magnetic_order": "ferromagnetic", "kind_of_order_is_decided_in_this_method": true, "net_moment_μB_per_formula_unit": 2.73, "magnetisation_T": 0.57, "site_moments_μB": {"W": -0.2, "Fe": 2.88, "Ir": 0.1}, "spin_polarisation_at_fermi_level_percent": -18, "with_spin_orbit": {"sizes_of_spin_moments_μB": {"W": 0.19, "Fe": 2.87}, "net_spin_moment_μB_per_formula_unit": 2.71}, "without_it_on_the_same_k_points": {"sizes_of_spin_moments_μB": {"W": 0.2, "Fe": 2.88}, "net_spin_moment_μB_per_formula_unit": 2.73}, "list_of_orders": [{"order": "parallel spins", "energy_meV_per_magnetic_atom": 0}, {"order": "spins opposed in none of the Fe–Fe pairs at 3.88 Å, half at 4.64 Å and all at 7.47 Å", "energy_meV_per_magnetic_atom": 36}, {"order": "spins opposed in none of the Fe–Fe pairs at 3.88 Å, all at 4.64 Å and none at 7.47 Å", "energy_meV_per_magnetic_atom": 51}, {"order": "spins opposed in all of the Fe–Fe pairs at 3.88 Å, half at 4.64 Å and none at 7.47 Å", "energy_meV_per_magnetic_atom": 64}]}, "structure": {"cell": {"a": 3.879, "c": 7.476}, "sites": [["W", "2a", 0, 0, 0], ["Fe", "2b", 0, 0, 0.5], ["Ir", "4d", 0, 0.5, 0.25]], "relaxed_in": "r²SCAN", "starting_structure": "a calculated one from the Alexandria database"}, "ground_state": {"method": "r²SCAN", "program": "dft", "energy_above_hull_meV_per_atom": 36}, "notes_on_the_results": {"notes": ["By their coarse meshes of k-points, the list's energies can be several meV off.", "The polarisation is averaged over about 0.1 eV, and is negative since it favours the minority spin.", "This is the lowest state found from eight collinear starts. The list's distances and energies, per Fe, are from rougher runs with fewer k-points, on the structure relaxed from parallel spins. With the two compared states relaxed and with the full k-points, the best other state of short period (spins opposed in none of the pairs at 3.88 Å, all at 4.64 Å and none at 7.47 Å) lies 51 meV per Fe higher. An order that turns over less often, as with two layers up and two down, or unevenly, as with one spin in four, lies closer to parallel spins, at +36 meV per Fe in the rougher runs, but isn't counted as the best other state. The list leaves out further states, from +64 up."]}}